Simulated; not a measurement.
{"formula": "BaSrGa2", "space_group": "Amm2", "property": "magnetic ground state among collinear orders", "method": {"name": "r²SCAN", "program": "dft", "known_error": "On metals with no moment on V to Ni or in an f shell in our tests, it told rightly whether a magnet has a net moment or is an antiferromagnet in 4 of 7, gave moments to 7 of 18 that have no magnetic order, and made weak magnets' moments several times too large. Its competing phases and elements may have used any of our builds. Put on one zero, their energies agreed within 0.13 meV per atom in nine of ten, but about one magnetic run in fifty ended in another state."}, "notes": ["The moments are spins alone, and a site's is that within a sphere whose radius is about 0.4 of its atom's shortest bond.", "A label such as Ga2 counts that element's sites, in the structure's order.", "This is the lowest state found from two collinear starts."], "caution": "Some of these results are doubtful; see the notes after them.", "values": {"magnetic_order": "ferromagnetic", "kind_of_order_is_decided_in_this_method": false, "net_moment_μB_per_formula_unit": 0.39, "magnetisation_T": 0.034, "site_moments_μB": {"Ba": 0.04, "Ga2": 0.05}, "spin_polarisation_at_fermi_level_percent": -8}, "structure": {"cell": {"a": 4.45, "b": 4.924, "c": 12.299}, "sites": [["Ba", "2a", 0, 0, 0], ["Sr", "2b", 0.5, 0, 0.2811], ["Ga", "2a", 0, 0, 0.7036], ["Ga", "2b", 0.5, 0, 0.5945]], "relaxed_in": "r²SCAN", "starting_structure": "a calculated one from the Alexandria database"}, "ground_state": {"method": "r²SCAN", "program": "dft", "energy_above_hull_meV_per_atom": 45}, "notes_on_the_results": {"notes": ["The polarisation is averaged over about 0.1 eV, and is negative since it favours the minority spin.", "The magnetic order is undecided, since no order with opposed spins was tried. The values are for parallel spins. DFT often gives a metal weak moments that the real one lacks, so this one's may not be real."]}}